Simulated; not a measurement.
{"formula": "Rb2MgBe2Se4", "space_group": "C2/m", "property": "orbital make-up of the electronic states", "method": {"name": "r²SCAN, with Löwdin's projections of the states", "program": "our DFT code", "known_error": "In our tests on 61 crystals, our DFT code and VASP agreed within 0.05 eV on a centre and 1 point on a share nine times in ten, but another choice of orbitals often changes a share by 10 to 60% of itself, and typically moves a centre by 0.1 eV, or by 0.3 for an early metal's d and 0.7 for a metal's p."}, "notes": ["Our DFT code projects the states on free atoms' orbitals, made orthogonal by Löwdin's method, and our own script averages over energy, so counts and shares are approximate.", "A shell's centre is the mean energy of the middle 80% of its filled states, over all its element's atoms, and its marks are the means around their 10% and 90% points. Its count includes its share of the bonds, so a formally empty shell has one too.", "Energies are from the valence-band top, and states are counted down to −17 eV. A shell may have gaps between its marks, so its centre is a mean and needn't be a level. Weight in a distant band can pull a mark far out, and the centre too.", "The shares of the highest filled and the lowest empty state are means over any states that are degenerate with them. Those within 0.3 eV can differ, since a flatter band nearby can outweigh that state.", "These states are calculated without spin–orbit coupling, which would split Rb 4p and Se 4p.", "The remaining notes are on the crystal's structure and ground state.", "The gap in r²SCAN is typically 20 to 30% too narrow, by our tests."], "caution": "Some of these results are doubtful; see the notes after them.", "structure": {"cell": {"a": 15.083, "b": 3.852, "c": 7.878, "beta": 108.5}, "sites": [["Rb", "4i", 0.127, 0, 0.5336], ["Mg", "2a", 0, 0, 0], ["Be", "4i", 0.3252, 0, 0.024], ["Se", "4i", 0.2065, 0, 0.1529], ["Se", "4i", 0.4688, 0, 0.2099]], "relaxed_in": "r²SCAN", "starting_structure": "a calculated one from the Alexandria database"}, "values": {"filled_shells": {"Rb 4p": {"electrons_per_atom": 6.0, "centre_eV": -11.03, "lower_mark_eV": -11.5, "upper_mark_eV": -10.8}, "Se 4p": {"electrons_per_atom": 4.9, "centre_eV": -2.03, "lower_mark_eV": -4.2, "upper_mark_eV": -0.5}}, "shares_within_0.3_eV_of_the_valence_band_top_percent": {"Se 4p": 97, "the rest": 3}, "shares_within_0.3_eV_of_the_conduction_band_bottom_percent": {"Se 4p": 3, "the rest": 97}, "shares_of_the_highest_filled_state_percent": {"Se 4p": 98, "the rest": 2}, "shares_of_the_lowest_empty_state_percent": {"the rest": 100}}, "ground_state": {"method": "r²SCAN", "program": "our DFT code", "energy_above_hull_meV_per_atom": 31, "magnetic_order": "none"}, "notes_on_the_results": {"notes": ["The highest energy at which Rb 4p holds most of the states is −10.67 eV, and the next band begins 5.75 eV above that.", "The rest of the states lies in shells that aren't named, such as most elements' outer s, or in no orbital, as between the atoms. At the conduction-band bottom it is so large that the named shells are a poor description. Most metals' empty p shells aren't projected on, so their neighbours' counts and shares take in part of that weight."]}, "run_times": {"this_property": ["Our DFT code, r²SCAN single point with density of states (9 atoms, 196 k-points, 1,800-point k-mesh for the density of states): 26 s on 16 vCPUs (AMD EPYC)."]}}